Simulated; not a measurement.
{"material": "amorphous Si₈₇B₁₃ oxide", "family": "silicate glasses and oxynitrides", "design": {"base": "Si", "second": "B", "second_percent": 13, "third": null, "third_percent": 0, "fourth": null, "fourth_percent": 0, "nitrogen": 0}, "nominal_atomic_percent": {"B": 4.43, "O": 65.93, "Si": 29.64}, "method": "One cell of this glass, which learned potentials quenched from the melt and DFT then relaxed. One cell's values scatter about the glass's. Springs kept the hot anions from pairing. So fast a quench leaves more disorder than a real glass has, and the composition may really crystallise or unmix. VASP then calculated the cells in r²SCAN+rVV10 at one k-point, without spin. A cell counts as relaxed if no force is over 0.15 eV/Å. A learned potential proposes how the ions follow a strain or a field, and directions in which it slides are pinned. That can leave one cell's modulus a fifth too high. The moduli are Voigt's averages, an upper bound. Neighbours are counted within 1.32 times the cation's usual distance to its three nearest anions, and their means are over the cations. The mean bond length averages each kind of bond's median. The formation energy is from the elements' crystals and molecules, whose runs had their own cutoff and k-meshes, with no correction. The electrons' responses are plain r²SCAN's. The spectrum is of independent electrons on a finer mesh, with the empty bands raised by HSE06's shift. Tauc's line is fitted where α is 30,000 to 200,000 per cm, and no gap is given where it ends well below the cells' lowest transitions. The index is at 633 nm, from ε∞ in a finite field, with that spectrum's dispersion.", "check_against_measurements": {"summary": "Against measurements on dense films and bulk glasses of oxides and oxynitrides, this method's mean error, and its root-mean-square error in a change, were: density 1% low and 5% (45 cases); Young's modulus 18% low and 21% (29 cases); index 1% high and 3% (34 cases); dielectric constant κ 3% low and 37% (76 cases); Tauc gap 13% low and 23% (31 cases, and 1 with no value). Over amorphous materials of all sorts, they were 1% high and 2% for 50 bond lengths, and 1% high and 13% for 53 coordination numbers. No formation energy or thermal conductivity was compared.", "properties": {"density": {"bar": "met", "least_change_taken_as_resolved": "12%"}, "Young's modulus": {"bar": "missed, with an error in a change of 21% (23% among films), against a bar of 11% and 64% for predicting no change", "least_change_taken_as_resolved": "26%"}, "refractive index": {"bar": "missed, with an error in a change of 4.1% among films, against a bar of 3.5% and 19% for predicting no change", "least_change_taken_as_resolved": "7%"}, "dielectric constant κ": {"bar": "missed, with an error in a change of 37% (45% among films), against a bar of 15% and 90% for predicting no change", "least_change_taken_as_resolved": "57%"}, "Tauc gap": {"bar": "missed, with an error in a change of 23%, against a bar of 9% and 39% for predicting no change", "least_change_taken_as_resolved": "26%"}, "mean bond length": {"bar": "missed, with an error in a change of 2.7% among films, against a bar of 2% and 22% for predicting no change", "least_change_taken_as_resolved": "4%"}, "mean coordination number": {"bar": "missed, with an error in a change of 13% (15% among films), against a bar of 10% and 69% for predicting no change", "least_change_taken_as_resolved": "17%"}}}, "caution": "Some of these results are doubtful; see the notes after them.", "atoms_in_the_cell": {"B": 6, "O": 67, "Si": 29}, "density_g_per_cm3": 2.364, "youngs_modulus_gpa": 68.394, "mean_coordination": 3.829, "mean_bond_length_angstrom": 1.588, "formation_energy_ev_per_atom": -2.893, "static_dielectric_constant": 4.012, "refractive_index": 1.502, "tauc_gap_ev": 7.937, "bulk_modulus_gpa": 41.67, "shear_modulus_gpa": 27.883, "electronic_dielectric_constant": 2.233, "hse06_gap_between_levels_at_gamma_ev": 7.325, "failures": [], "structure_from_the_learned_potential": {"cubic_cell_side_angstrom": 11.138, "positions_angstrom": {"B": [[1.284, 6.2, 9.89], [4.34, 9.19, 3.508], [0.446, 10.576, 0.275], [3.109, 0.19, 3.326], [1.15, 4.257, 3.427], [1.549, 9.536, 2.959]], "O": [[6.01, 8.401, 0.197], [9.125, 3.784, 2.255], [0.672, 9.283, 10.992], [7.571, 2.575, 7.194], [4.604, 8.543, 2.389], [2.149, 5.058, 3.95], [2.951, 1.269, 6.578], [3.66, 3.471, 5.416], [10.553, 10.868, 1.127], [6.259, 5.662, 6.075], [8.478, 6.254, 2.184], [10.712, 2.367, 0.914], [1.058, 1.554, 8.836], [5.732, 1.871, 0.724], [0.446, 0.758, 5.16], [7.506, 7.077, 8.729], [5.28, 5.759, 8.41], [6.242, 10.06, 5.185], [10.156, 3.009, 9.199], [4.552, 6.354, 1.112], [7.427, 4.652, 4.041], [9.35, 7.817, 4.132], [10.086, 1.268, 3.189], [3.095, 1.426, 3.894], [6.764, 7.172, 3.895], [4.576, 4.038, 11.122], [4.22, 8.525, 4.687], [1.095, 9.395, 4.229], [5.368, 7.94, 6.895], [1.582, 10.156, 6.716], [4.23, 10.185, 6.833], [8.134, 10.023, 10.886], [2.072, 10.78, 2.609], [7.937, 8.781, 2.075], [9.671, 2.68, 5.356], [6.526, 4.474, 1.697], [7.451, 4.236, 9.046], [6.58, 1.088, 3.291], [4.215, 10.567, 3.548], [7.938, 9.905, 8.42], [3.346, 1.863, 10.46], [6.523, 5.864, 10.732], [10.077, 5.538, 8.516], [1.078, 4.835, 9.773], [5.314, 1.412, 5.475], [3.635, 5.941, 6.201], [0.555, 4.562, 2.216], [8.289, 1.207, 1.281], [2.911, 10.97, 8.876], [0.748, 3.143, 4.109], [5.545, 2.489, 9.207], [9.845, 1.184, 7.369], [10.087, 4.757, 0.016], [8.292, 8.146, 6.506], [3.32, 8.535, 0.135], [10.278, 9.665, 5.812], [1.088, 6.995, 8.766], [6.234, 10.632, 1.366], [7.713, 1.285, 9.445], [7.945, 0.73, 5.481], [4.79, 5.364, 3.945], [1.38, 0.377, 11.099], [1.546, 8.461, 2.117], [1.494, 6.753, 11.117], [10.004, 0.257, 9.668], [10.719, 7.114, 6.414], [9.853, 8.158, 8.63]], "Si": [[4.81, 2.507, 10.665], [3.775, 1.884, 5.328], [10.468, 3.917, 1.348], [8.42, 10.951, 9.591], [8.138, 7.552, 3.092], [0.566, 10.32, 5.469], [9.682, 8.169, 5.672], [7.898, 4.771, 2.498], [1.751, 8.272, 0.498], [9.888, 1.134, 1.605], [6.718, 0.991, 1.68], [4.619, 7.954, 0.905], [6.289, 5.717, 4.476], [7.097, 2.656, 8.74], [10.616, 4.489, 9.633], [5.065, 9.188, 5.916], [2.197, 0.919, 9.834], [5.053, 6.345, 6.921], [10.584, 1.505, 8.772], [2.893, 10.938, 7.263], [10.813, 1.981, 4.431], [10.766, 6.95, 8.043], [5.522, 5.163, 0.626], [6.487, 0.51, 4.818], [6.742, 5.715, 9.164], [7.113, 9.41, 0.828], [8.733, 1.818, 6.361], [8.315, 8.342, 8.12], [3.498, 4.974, 4.867]]}}, "structure_relaxed_by_dft": {"cubic_cell_side_angstrom": 11.108, "positions_angstrom": {"B": [[1.292, 6.16, 9.859], [4.319, 9.144, 3.511], [0.421, 10.528, 0.258], [3.078, 0.205, 3.316], [1.153, 4.27, 3.41], [1.522, 9.526, 2.953]], "O": [[5.987, 8.363, 0.181], [9.103, 3.776, 2.249], [0.643, 9.232, 10.944], [7.549, 2.564, 7.168], [4.615, 8.524, 2.382], [2.144, 5.076, 3.945], [2.95, 1.271, 6.559], [3.661, 3.483, 5.407], [10.508, 10.826, 1.122], [6.241, 5.628, 6.102], [8.43, 6.24, 2.174], [10.686, 2.361, 0.897], [1.06, 1.545, 8.798], [5.715, 1.89, 0.71], [0.453, 0.773, 5.153], [7.502, 7.053, 8.726], [5.257, 5.753, 8.438], [6.234, 10.021, 5.163], [10.117, 2.991, 9.161], [4.526, 6.333, 1.113], [7.419, 4.639, 4.055], [9.353, 7.809, 4.101], [10.065, 1.27, 3.179], [3.097, 1.449, 3.873], [6.77, 7.164, 3.933], [4.561, 4.044, 11.065], [4.223, 8.462, 4.688], [1.092, 9.381, 4.233], [5.38, 7.917, 6.907], [1.57, 10.137, 6.721], [4.224, 10.151, 6.808], [8.121, 9.97, 10.843], [2.031, 10.777, 2.6], [7.89, 8.778, 2.082], [9.648, 2.697, 5.339], [6.487, 4.438, 1.721], [7.427, 4.213, 9.037], [6.549, 1.069, 3.263], [4.153, 10.516, 3.568], [7.913, 9.87, 8.376], [3.317, 1.872, 10.443], [6.542, 5.837, 10.742], [10.063, 5.523, 8.471], [1.083, 4.793, 9.731], [5.31, 1.414, 5.458], [3.617, 5.938, 6.216], [0.555, 4.567, 2.196], [8.263, 1.205, 1.263], [2.929, 10.942, 8.86], [0.752, 3.154, 4.089], [5.514, 2.466, 9.161], [9.815, 1.167, 7.335], [10.051, 4.75, 11.106], [8.281, 8.085, 6.482], [3.294, 8.513, 0.137], [10.233, 9.659, 5.809], [1.114, 6.957, 8.73], [6.194, 10.612, 1.308], [7.692, 1.273, 9.42], [7.937, 0.727, 5.442], [4.787, 5.377, 3.953], [1.365, 0.352, 11.054], [1.523, 8.449, 2.111], [1.478, 6.715, 11.088], [9.983, 0.242, 9.635], [10.729, 7.111, 6.377], [9.848, 8.139, 8.594]], "Si": [[4.785, 2.508, 10.624], [3.771, 1.896, 5.311], [10.44, 3.914, 1.333], [8.397, 10.907, 9.554], [8.118, 7.543, 3.087], [0.559, 10.305, 5.47], [9.669, 8.15, 5.646], [7.869, 4.75, 2.503], [1.726, 8.237, 0.496], [9.859, 1.131, 1.596], [6.689, 0.992, 1.654], [4.598, 7.934, 0.903], [6.286, 5.706, 4.5], [7.071, 2.638, 8.711], [10.586, 4.468, 9.59], [5.066, 9.146, 5.906], [2.19, 0.914, 9.808], [5.037, 6.327, 6.942], [10.555, 1.491, 8.734], [2.896, 10.91, 7.247], [10.793, 1.993, 4.417], [10.765, 6.931, 8.003], [5.505, 5.146, 0.642], [6.473, 0.503, 4.795], [6.732, 5.699, 9.168], [7.082, 9.378, 0.811], [8.711, 1.817, 6.328], [8.301, 8.306, 8.093], [3.487, 4.989, 4.866]]}}, "notes_on_the_results": {"known_limit": "Over the 6 cells of amorphous Si₈₇B₁₃ oxide, 2 of the 26 B atoms have only two neighbours. The learned potential's fast quench often leaves such atoms, so boron's coordination here, and the properties that depend on it, needn't be a real glass's."}, "run_times": ["melt and quench on the learned potential PET-MAD-S 1.6 (with VASP's single points, to correct its pressure), 5 runs (97 to 102 atoms): 2,701 to 5,239 s each on 4 vCPUs (AMD EPYC, Intel Xeon).", "r²SCAN+rVV10 relaxation in VASP, 6 runs (97 to 102 atoms): 236 to 524 s each on 16 vCPUs (AMD EPYC, Intel Xeon).", "r²SCAN response to a field in VASP, 4 runs (97 to 102 atoms): 847 to 1,665 s each on 16 vCPUs (AMD EPYC, Intel Xeon).", "r²SCAN response to a field in VASP (again, by damped steps, as the Born charges had missed their sum rule), 4 runs (97 to 102 atoms): 1,022 to 1,862 s each on 16 vCPUs (AMD EPYC, Intel Xeon).", "r²SCAN+rVV10 force constants in VASP, 4 runs (97 to 102 atoms): 443 to 650 s each on 16 vCPUs (AMD EPYC).", "r²SCAN+rVV10 elastic constants in VASP, 6 runs (97 to 102 atoms): 584 to 1,221 s each on 16 vCPUs (AMD EPYC, Intel Xeon).", "HSE06 levels in VASP, 4 runs (97 to 102 atoms): 112 to 153 s each on 16 vCPUs (AMD EPYC, Intel Xeon).", "r²SCAN optical spectrum in VASP, 4 runs (97 to 102 atoms): 346 to 620 s each on 16 vCPUs (AMD EPYC, Intel Xeon).", "melt and quench on the learned potential PET-MAD-S 1.6 (97 atoms): 2,787 s on 4 vCPUs (Intel Xeon)."]}